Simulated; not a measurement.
{"formula": "KAuSe2", "space_group": "P4/mbm", "property": "band gap under pressure", "method": {"name": "r²SCAN+rVV10, from cells of slightly less and more volume with the shape and atoms relaxed, at 0 K", "program": "dft", "known_error": "In our tests of r²SCAN on nine mostly stiff crystals without moments, the gap's dE/d ln V was on average 1.0 eV from the measured one and its dE/dP 7 meV per GPa, though a soft crystal's error per GPa can be many times that."}, "notes": ["The slopes leave out spin–orbit coupling, which can change them."], "caution": "Some of these results are doubtful; see the notes after them.", "values": {"gap_slope_with_pressure_meV_per_GPa": -62.5, "gap_slope_with_log_volume_eV": 1.62, "least_direct_gap_slope_with_log_volume_eV": 0.83, "hydrostatic_bulk_modulus_GPa": 26.0}, "structure": {"cell": {"a": 7.643, "c": 3.679}, "sites": [["K", "2a", 0, 0, 0], ["Au", "2d", 0, 0.5, 0], ["Se", "4h", 0.155, 0.655, 0.5]], "relaxed_in": "r²SCAN+rVV10", "starting_structure": "a measured one from the Crystallography Open Database"}, "ground_state": {"method": "r²SCAN+rVV10", "program": "dft", "energy_above_hull_meV_per_atom": 0, "band_gap_eV": 0.96, "band_gap_with_spin_orbit_eV": 0.96, "magnetic_order": "none"}, "notes_on_the_results": {"notes": ["With 2% less and more volume (steps of 0.02 in ln V), and the shape and atoms relaxed, the pressure changes by +0.55 and −0.49 GPa, which is a bulk modulus of 26.0 GPa. Each 1% of volume changes a by 0.44% and c by 0.11%.", "The r²SCAN+rVV10 gap changes by −34 meV when squeezed and by +31 meV when stretched, so dE/d ln V is 1.62 eV and dE/dP is −62.5 meV per GPa.", "The least direct gap changes by −18 meV when squeezed and by +15 meV when stretched, so its dE/d ln V is 0.83 eV and its dE/dP is −31.8 meV per GPa.", "A slope of under 1 eV in the volume is within the method's error, so even its sign is unsure.", "The remaining notes are on the crystal's structure and ground state.", "Learned potentials relaxed some other structures of this formula and put them higher, and DFT didn't calculate them, so one may still be lower.", "At its size, the gap in r²SCAN+rVV10 is typically 20 to 40% too narrow, by our tests, and can be under half the real one."]}, "run_times": {"this_property": ["r²SCAN+rVV10 relaxation in a fixed cell, 5 runs (8 atoms, 180 k-points): from 7 s (1 step) to 13 s (3 steps) on 16 vCPUs (AMD EPYC), summing to 46 s.", "r²SCAN+rVV10 single point with band energies, 3 runs (8 atoms, bands at 29 k-points): from 15 s (54 k-points) to 17 s (108 k-points) on 4 vCPUs (AMD EPYC), summing to 48 s.", "Together these used 15 vCPU-minutes."]}}